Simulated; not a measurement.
{"film": "Ir", "face": "Ir(211)", "precursor": "Ir(cod)Cp", "co_reactants": ["O2"], "abbreviations": {"cod": "1,5-cyclooctadiene, C8H12", "CpH": "cyclopentadiene, C5H6", "Cp": "cyclopentadienyl, C5H5"}, "about": "A calculated cycle of thermal atomic layer deposition (ALD), in growth on one face of the film itself, so it says nothing of nucleation on another material. Its values are calculated, and use a measurement only where they say so. The precursor and the process may never have been tried, and volatility wasn't calculated. * marks an adsorbed species, (g) a gas and (s) a solid. Formulas show which atoms are joined, and no multiple bonds.", "caveat": "In rev-vdW-DF2's tests of this slab with Cl, CO and an adatom, a finer k-mesh than the energies' moved an energy of adsorption by up to 0.008 eV (0.4%), a wider cell (where the site was the same) by 0.009 eV (0.5%), and more held layers by 0.02 eV (1.2%), where the percentages are of those energies' mean size.", "series": ["Thermal ALD on Ir(211) with O2, in which the metal's precursor changes", "Thermal ALD on Ir(211) from Ir(cod)Cp, in which the co-reactant changes", "Thermal ALD from Ir(cod)Cp and O2, in which the film or its face changes"], "conditions": "Ir(cod)Cp at 10 Pa for 2 s, then O2 at 100 Pa for 10 s, each followed by 5 s in vacuum.", "method": {"slab": "The slab was cut from the crystal at rev-vdW-DF2's lattice (a = 3.859 Å), and is 8.5 Å thick, with its lowest 50% of atoms held. It has (111) terraces three atoms wide, between (100) steps.", "dft": "Plane-wave PAW DFT in our DFT code. Each adsorbed fragment and each step was calculated alone on a slab about 11 to 14 Å wide. Learned potentials proposed poses and paths, and rev-vdW-DF2 gave the structures and the adsorbates' harmonic vibrations. r²SCAN+rVV10, optB88-vdW and RPBE are single points on those. optB88-vdW is close kin to rev-vdW-DF2, so their agreement shows little. RPBE has no dispersion, and can leave a molecule unbound on those structures, which acts as a false barrier to its landing, so its kinetics means little for bulky precursors.", "network": "The steps were listed by rule: the loss of each ligand, the scissions of small fragments, chosen transfers of H and of ligands, and the ways to volatile products. A step outside that list may be faster. A metal complex or silane that any of our cycles doses is taken only in the pose in which it lands, even where a step makes it on the face. Some have a form that is lower by 0.2 to about 2 eV, so such a step can be far too slow. A larger ligand breaks down only by the one or two routes that a rough search with the learned potential PET-MAD found easiest, and takes H in one order. That choice matters: for one Ru precursor, adding other cycles' carbon fragments cut the growth 7 to 600 times, and the precursor's own deposition thousands of times.", "rates": "Harmonic transition-state theory, on the adsorbates' own modes less a saddle's lowest, with those under 50 cm⁻¹ raised to that, and ideal gases with their full entropy. There's no tunnelling, and equivalent paths count once. Diffusion and a molecule's landing in its adsorbed state are assumed to have no barrier. An atom joins or leaves a solid, with no barrier, as a bare adatom. On a flat face a lone one usually lies well above the solid, so the last ligand may leave more easily at a real step or island. A metal atom can also do so with one of the face's O, as at a kink, and in a further run with one halogen. Either can give etching, which may or may not be real. Where DFT's layers of a compound film's own elements, or of Al or Zn, gather into islands, atoms also pass straight between those and the solids, which can speed etching as well as growth, though a step's values are a lone adatom's. Other atoms first have to leave theirs.", "simulation": "Our own mean-field rate equations, with 15 sites a nm² and nothing fitted to measurements, ran from the clean face for up to 100 cycles. Residues can go on building up for thousands, so even a growth that isn't marked as still changing may later fall, or stop. By-products never return, one with a metal, Si or B but no C or H leaves no faster than its vapour pressure in that functional allows (where it isn't also a reactant, and the calculated solids and 100 Pa of O2 can make it up; RPBE's is often many powers of ten above the others', and can give false etching), and the face keeps its structure. In a cycle, residues stay on top and block the face, and a solid that their chemical potentials favour is only noted. The precursor was also run by itself, on the steps that all its cycles on this face share, and once more with its metal's carbides, nitrides, oxides and phosphides free to grow and one atomic layer of the film within reach. Any carbon of its own can also become graphite, with no barrier, in a third such run, and in no other. In those three its own O, and its N except on a nitride, are crowded as its other fragments are. No other solid has a surface of its own, so the model can miss the growth of an oxide that ends a real window. The cycles ended sooner only where they repeated exactly, or were very slow to integrate. Any others are marked as still changing if their deposit varied by over 5% plus 0.005 atoms a nm² in the last 30, unless they swing. A swing's mean can depend on the time steps. Bare foreign adatoms that are under 1e-20 a site name no solid, unless the face also holds islands of them, or bare carbon chains.", "crowding": "A fragment's binding weakens as in DFT's layers of it, or of one with the same two or more atoms other than H, and steeply beyond the densest, which a small cell can make too sharp for a large ligand. Any other, and NH3, is raised by the layer's spreading pressure times its van der Waals footprint, and if it's volatile by at most its binding. Any attraction in DFT's layers is left out, unless single atoms gather into islands. A gas with a calculated vapour pressure counts as volatile above 1e-4 Pa, a sharp switch that can itself start or stop the growth. Only this cycle's own layers lend their curves, so another cycle on this face may crowd the same fragment differently. A molecule that may lie on top of the layer takes almost no room, so one that evaporates slowly can pile up past a layer. A metal complex's saddle is raised as its reactants are, and any other by the mean of its two sides. There are no hydrogen bonds between unlike species, so NH3 and H2O are hindered too much. In 5678 of our rev-vdW-DF2 calculations of a fragment or a saddle in a layer of another, made after this rule was chosen, the mean rise was 0.52 eV, and 0.80 eV by this rule, whose mean error was 0.50 eV (77% of the rises' mean size). 40% of those layers were of O, CO, Cl or F, and 75% on pure metals. A full layer can jam, since a step's products need their whole size in it, which can give a false lack of growth. Growth can be very sensitive to those sizes: making one residue 7% smaller cut one cycle's a hundredfold, and giving fragments that differ only in H their own sizes, in place of one, moved some onsets by over 200 K, in several functionals alike. The model also assumes that H crowds only H, that bare metal atoms crowd only each other, that a co-reactant's own O, N, halogen, Si, B, Al or Zn species crowd only each other (but for O beside a halide or oxide precursor), and that all the rest crowd each other. In DFT's layers those groups do crowd each other. The assumption stands in for a real layer's defects and for reactions on top of it, so the groups' amounts can add up to more than a real face holds. One further run has a single group. Where a layer was calculated in two cells, and its lone fragment binds more strongly in the wider one than in the narrower, that gain is left out, as is any smaller repulsion."}, "checks_against_measurements": ["This model missed our pass mark against published processes (70% of each outcome right, and temperatures within 50 K, better than guessing their median and 75% in order). So did an earlier version, whose cases guided its changes. It ran at its own doses, on flat faces, and is fitted to no case, but wasn't built blind to any. Growth counted, self-limited or not, at any temperature that the paper tried, unless one foreign solid stayed favoured. The figures are rev-vdW-DF2's. Its new cases are too few for a pass. Of 6 processes that grew the metal, it grew it in 3, but all of those are just old cases with one more dose. In 6 that grew an oxide or a nitride, it grew no metal, but nothing else either. For 7 precursors, its temperatures of decomposition were a mean 219 K from the published ones (42% of the absolute temperature; +162 K with its sign), or 120 K (23%; +40 K) if their carbon can become graphite, against 85 K for guessing their median. Many of the published ones are only upper bounds, and one is disputed. On the old cases, which are no test of the changes, it grew the metal in 19 of the 24 that did (RPBE in 4, and rev-vdW-DF2 in 2 if every adsorbate crowds every other), and wrongly in 3 of the 11 that didn't. It was off by 78 K (16%; +58 K) in 18 lowest reported temperatures of growth, against 47 K for guessing, and by 267 K (50%; +255 K) in 8 of decomposition, or 126 K (24%; +37 K) with graphite, against 86 K. Temperatures outside 50 to 650 °C count as those ends, and without graphite 9 of the 15 precursors didn't decompose below 650 °C. Most of the processes that grew the metal burn the ligands of Ru, Rh or Ir, and none confirms the model's growth from a chloride, or of a silicide or an aluminide.", "Against the tabulated enthalpies of 26 whole reactions of 12 precursors (halides, carbonyls and RuO₄), for each molecule of precursor, the mean absolute error was 1.57 eV (47% of the mean size) in rev-vdW-DF2, 1.59 (47%) in r²SCAN+rVV10, 1.94 (57%) in optB88-vdW and 1.76 (52%) in RPBE. Every one was too far uphill in every method, so the methods' spread doesn't show this error. VASP repeated three of them in all but RPBE, and was a further 0.05 to 0.36 eV uphill (2% to 13% of the error). In rev-vdW-DF2, 93 differences between them of over 0.3 eV (5.1 on average) were 15% off, and 95% had the right sign. So rev-vdW-DF2 missed our pass mark (0.5 eV and 15%). For 3 that burn two precursors' ligands, the mean absolute error was 5.53 eV (8.9% of the mean size) in rev-vdW-DF2, 4.46 (7.1%) in r²SCAN+rVV10, 5.67 (9.1%) in optB88-vdW and 4.88 (7.8%) in RPBE. So rev-vdW-DF2 missed our pass mark (the same).", "Against 15 barriers of small molecules on Ru, Rh, Ir and NiAl, derived from measurements (three are those of functionals that match molecular beams, one of them RPBE), the mean absolute error was 0.41 eV (46% of the mean size) in rev-vdW-DF2, 0.50 (55%) in r²SCAN+rVV10, 0.35 (39%) in optB88-vdW and 0.16 (18%) in RPBE. On average rev-vdW-DF2 put the 7 from the gas 0.56 eV (77%) too low, the 5 splittings on the surface 0.29 eV (31%) too low and the 3 recombinations 0.28 eV (22%) too high. In rev-vdW-DF2, 29 differences between them of over 0.2 eV (0.87 on average) were 58% off, and 86% had the right sign. So rev-vdW-DF2 missed our pass mark (0.2 eV and 25%, with differences under 50% off and 85% right in sign). RPBE met it. Trends between faces are barely tested. No measured case had a halogen, a precursor or a large ligand, or was on Mo or a silicide.", "Against 9 binding energies of H, O and small molecules on Ru, Rh and Ir, derived from measurements, the mean absolute error was 0.33 eV (29% of the mean size) in rev-vdW-DF2, 0.49 (43%) in r²SCAN+rVV10, 0.33 (29%) in optB88-vdW and 0.29 (25%) in RPBE. In rev-vdW-DF2, all of them were too strong. RPBE's error is mostly that of NH₃ and two alkanes, which it binds too weakly or not at all. In rev-vdW-DF2, 7 differences between them of over 0.2 eV (0.61 on average) were 25% off, and 100% had the right sign. So rev-vdW-DF2 missed our pass mark (0.2 eV and 25%, with differences under 50% off and 85% right in sign). Trends between faces are barely tested. No measured case had a halogen, a precursor or a large ligand, or was on Mo or a compound."], "this_network": {"fragments": 125, "steps": {"with a saddle": 211, "with no saddle on their lowest proposed path": 5, "with an estimated top": 2}, "layers": 13}, "how_steps_are_given": "Each functional's list is the reaction energy and the barrier (electronic, in eV), and log10 of the rate constant per second at 200, 300 and 400 °C. All are for the bare face, and count from reactants that lie apart, so crowding changes them. A rate is the constant times each reactant's coverage, and a landing's is for one site at its dose's pressure. The bonds and the prefactor are rev-vdW-DF2's, and the prefactor goes with the electronic barrier at 300 °C. The lists of fastest steps rank only scissions, chosen transfers and desorption, and not additions or most other reverse steps, which may be faster.", "cycle": {"simulation": "rev-vdW-DF2's at 300 °C", "outcome": "self-limited growth", "its last cycle's balance for each Ir atom, to two figures, without traces but with side reactions, which an endless supply of gas can make huge": "Ir(cod)Cp(g) + 12 O2(g) → Ir(s) + 0.61 CpH(g) + 9.8 CO2(g) + 0.25 CO(g) + 1.8 H2(g) + 4.9 H2O(g)", "doubt": "For its gases to leave at 300 °C, the model's crowding has to weaken their binding: CpH's by at least 1.1 eV. On a real face they may stay, or react in another way.", "route": "One closed route along that cycle's net flows, for one unit of Ir. Others run beside it, so its net reaction needn't be the balance.", "net": {"reaction": "Ir(cod)Cp(g) + 69/4 O2(g) → Ir(s) + 13 CO2(g) + 17/2 H2O(g)", "electronic energy, and free energy at 200, 300 and 400 °C with each gas at 1 bar, in eV": {"rev-vdW-DF2": [-72.23, -73.93, -74.37, -74.82], "r²SCAN+rVV10": [-71.53, -73.23, -73.67, -74.13], "optB88-vdW": [-72.27, -73.98, -74.42, -74.87], "RPBE": [-71.38, -73.09, -73.53, -73.98]}, "agreement": "The functionals agree on the sign at 300 °C, where they differ by up to 0.89 eV, or 1% of its mean size.", "by_other_methods": {"about": "Enthalpy at 298 K, partly from measurement. The gases and the solid's free atoms are in each method, in Gaussians, with rev-vdW-DF2's vibrations. The atoms condense by their elements' measured enthalpies of sublimation (CRC Handbook, 2000), and a compound forms from its elements in rev-vdW-DF2. It has no spin–orbit coupling, whose lowering of a heavy atom would put deposition further downhill. No rate or simulation uses it. Against the tabulated enthalpies of 12 reductions of gaseous halides and oxides by H₂, the mean absolute error was 0.46 eV (20% of the mean size) in ωB97M-V, 0.55 (23%) in ωB97M(2) and 0.35 (15%) in CCSD(T). So ωB97M-V missed our pass mark (0.5 eV and 15%). On the 26 reactions by which the slabs' methods were checked, the mean absolute error was 0.72 eV (21% of the mean size) in ωB97M-V, 0.85 (25%) in ωB97M(2) and 0.32 (9.4%) in CCSD(T). On the 3 that burn ligands, the mean absolute error was 1.68 eV (2.7% of the mean size) in ωB97M-V, 1.68 (2.7%) in ωB97M(2) and 0.32 (2.1%) in CCSD(T) (on the 1 that gave a value). No scored case had Rh or Ir.", "enthalpy_at_25_°C_eV": {"CCSD(T)": -76.01, "ωB97M-V": -74.83, "ωB97M(2)": -74.4}}}, "doses": [{"dose": "Ir(cod)Cp", "sum": "Ir(cod)Cp(g) + 5 IrO* → 6 Ir(s) + CCH2CH2CCCH2CHC* + CCHCHC(C)O* + 4 H2O(g)", "steps": [{"step": "Ir(cod)Cp(g) → Ir(cod)(Cp)*", "rev-vdW-DF2": [-4.24, 0.0, 3.6, 3.6, 3.5], "r²SCAN+rVV10": [-4.94, 0.0, 3.6, 3.6, 3.5], "optB88-vdW": [-4.05, 0.0, 3.6, 3.6, 3.5], "RPBE": [-0.86, 0.0, 3.6, 3.6, 3.2]}, {"step": "Ir(cod)(Cp)* → Ir(cyclo[CCH2CH2CHCHCH2CH2CH])(Cp)* + H*", "rev-vdW-DF2": [-1.72, 0.23, 11.8, 12.1, 12.3], "r²SCAN+rVV10": [-1.97, 0.24, 11.8, 12.0, 12.2], "optB88-vdW": [-1.66, 0.28, 11.3, 11.7, 11.9], "RPBE": [-1.98, 0.0, 13.0, 13.1, 13.1], "bonds_at_the_saddle": "C–H 1.40 Å", "log10_prefactor": 14.1}, {"step": "Ir(cyclo[CCH2CH2CHCHCH2CH2CH])(Cp)* → Ir(Cp)* + cyclo[CCH2CH2CHCHCH2CH2CH]*", "rev-vdW-DF2": [-0.17, 0.34, 9.4, 10.0, 10.5], "r²SCAN+rVV10": [-0.18, 0.37, 9.1, 9.8, 10.3], "optB88-vdW": [-0.14, 0.37, 9.2, 9.8, 10.3], "RPBE": [-0.53, 0.37, 9.2, 9.8, 10.3], "bonds_at_the_saddle": "Ir–C 2.61 Å", "log10_prefactor": 13.1}, {"step": "cyclo[CCH2CH2CHCHCH2CH2CH]* → cyclo[CCH2CH2CCHCH2CH2CH]* + H*", "rev-vdW-DF2": [-0.38, 0.25, 11.1, 11.4, 11.6], "r²SCAN+rVV10": [-0.35, 0.33, 10.2, 10.7, 11.0], "optB88-vdW": [-0.34, 0.3, 10.6, 11.0, 11.3], "RPBE": [-0.25, 0.38, 9.7, 10.2, 10.6], "bonds_at_the_saddle": "C–H 1.55 Å", "log10_prefactor": 13.6}, {"step": "cyclo[CCH2CH2CCHCH2CH2CH]* → cyclo[CCCH2CH2CCHCH2CH2]* + H*", "rev-vdW-DF2": [-0.88, 0.03, 13.0, 13.1, 13.1], "r²SCAN+rVV10": [-1.05, 0.0, 13.0, 13.1, 13.1], "optB88-vdW": [-0.81, 0.1, 12.6, 12.7, 12.7], "RPBE": [-0.87, 0.04, 13.0, 13.1, 13.1], "bonds_at_the_saddle": "C–H 1.32 Å", "log10_prefactor": 13.3}, {"step": "cyclo[CCCH2CH2CCHCH2CH2]* → cyclo[CCCH2CH2CHCCH2CH]* + H*", "rev-vdW-DF2": [-0.27, 0.73, 6.5, 7.6, 8.5], "r²SCAN+rVV10": [-0.33, 0.73, 6.5, 7.7, 8.5], "optB88-vdW": [-0.19, 0.83, 5.4, 6.8, 7.7], "RPBE": [-0.15, 0.87, 5.1, 6.5, 7.5], "bonds_at_the_saddle": "C–H 1.57 Å", "log10_prefactor": 14.1}, {"step": "cyclo[CCCH2CH2CHCCH2CH]* → CCH2CH2CHCCH2CHC*", "rev-vdW-DF2": [-0.14, 0.92, 3.9, 5.6, 6.7], "r²SCAN+rVV10": [-0.28, 0.89, 4.2, 5.8, 6.9], "optB88-vdW": [-0.09, 0.93, 3.8, 5.4, 6.6], "RPBE": [-0.01, 0.87, 4.4, 6.0, 7.1], "bonds_at_the_saddle": "C–C 1.93 Å", "log10_prefactor": 13.6}, {"step": "CCH2CH2CHCCH2CHC* → CCH2CH2CCCH2CHC* + H*", "rev-vdW-DF2": [-0.63, 0.95, 4.4, 5.9, 7.0], "r²SCAN+rVV10": [-0.73, 0.95, 4.4, 5.9, 7.0], "optB88-vdW": [-0.57, 1.18, 2.0, 4.0, 5.3], "RPBE": [-0.8, 1.49, -1.3, 1.2, 2.9], "bonds_at_the_saddle": "C–H 1.43 Å", "log10_prefactor": 14.3}, {"step": "Ir(Cp)* → Ir* + (Cp)*", "note": "Its lowest proposed path only rose, with no saddle, so the barrier is a lower bound for that path.", "rev-vdW-DF2": [-0.03, 0.61, 6.9, 8.0, 8.7], "r²SCAN+rVV10": [-0.06, 0.65, 6.4, 7.6, 8.4], "optB88-vdW": [-0.01, 0.54, 7.6, 8.5, 9.2], "RPBE": [0.07, 0.66, 6.3, 7.5, 8.3], "log10_prefactor": 13.3}, {"step": "(Cp)* → cyclo[CCHCHCHCH]* + H*", "rev-vdW-DF2": [0.11, 1.16, 2.7, 4.6, 6.0], "r²SCAN+rVV10": [-0.1, 1.06, 3.8, 5.5, 6.7], "optB88-vdW": [0.25, 1.3, 1.2, 3.4, 4.9], "RPBE": [0.51, 1.56, -1.6, 1.1, 3.0], "bonds_at_the_saddle": "C–H 1.48 Å", "log10_prefactor": 14.8}, {"step": "cyclo[CCHCHCHCH]* → CHCHCHCHC*", "rev-vdW-DF2": [-0.24, 1.07, 1.9, 3.9, 5.2], "r²SCAN+rVV10": [-0.19, 1.06, 2.0, 4.0, 5.3], "optB88-vdW": [-0.29, 1.13, 1.3, 3.3, 4.8], "RPBE": [-0.46, 1.06, 2.0, 4.0, 5.3], "bonds_at_the_saddle": "C–C 2.01 Å", "log10_prefactor": 13.3}, {"step": "CHCHCHCHC* → CCHCHCHC* + H*", "rev-vdW-DF2": [-0.28, 0.38, 10.7, 11.3, 11.7], "r²SCAN+rVV10": [-0.33, 0.32, 11.4, 11.9, 12.2], "optB88-vdW": [-0.19, 0.41, 10.4, 11.0, 11.4], "RPBE": [-0.08, 0.38, 10.7, 11.3, 11.7], "bonds_at_the_saddle": "C–H 1.38 Å", "log10_prefactor": 14.6}, {"step": "CCHCHCHC* → CCHCHCC* + H*", "rev-vdW-DF2": [-0.01, 0.83, 5.9, 7.2, 8.1], "r²SCAN+rVV10": [-0.2, 0.75, 6.8, 7.9, 8.8], "optB88-vdW": [0.1, 0.96, 4.5, 6.0, 7.1], "RPBE": [-0.12, 0.91, 5.0, 6.5, 7.5], "bonds_at_the_saddle": "C–H 1.61 Å", "log10_prefactor": 14.5}, {"step": "IrO* → Ir(s) + O*, as at a kink, with no saddle by assumption", "times": "5", "reaction_energy_eV": {"rev-vdW-DF2": -0.42, "r²SCAN+rVV10": -0.43, "optB88-vdW": -0.41, "RPBE": -0.21}}, {"step": "Ir* → Ir(s)", "reaction_energy_eV": {"rev-vdW-DF2": -0.52, "r²SCAN+rVV10": -0.51, "optB88-vdW": -0.49, "RPBE": -0.47}}, {"step": "CCHCHCC* + O* → CCHCHC(C)O*", "rev-vdW-DF2": [0.21, 1.74, -5.2, -2.0, 0.3], "r²SCAN+rVV10": [0.25, 1.94, -7.4, -3.8, -1.2], "optB88-vdW": [0.24, 1.64, -4.1, -1.1, 1.1], "RPBE": [0.44, 1.82, -6.1, -2.7, -0.3], "bonds_at_the_saddle": "C–O 1.96 Å", "log10_prefactor": 13.3}, {"step": "H* + O* → OH*", "times": "8", "rev-vdW-DF2": [0.29, 1.23, 0.3, 2.6, 4.1], "r²SCAN+rVV10": [0.32, 1.3, -0.4, 2.0, 3.6], "optB88-vdW": [0.26, 1.27, 0.0, 2.3, 3.9], "RPBE": [0.27, 1.34, -0.8, 1.7, 3.4], "bonds_at_the_saddle": "O–H 1.39 Å", "log10_prefactor": 13.4}, {"step": "2 OH* → H2O* + O*", "times": "4", "rev-vdW-DF2": [0.44, 0.77, 5.8, 7.1, 7.9], "r²SCAN+rVV10": [0.52, 0.92, 4.2, 5.7, 6.8], "optB88-vdW": [0.45, 0.79, 5.6, 6.9, 7.8], "RPBE": [0.38, 0.66, 7.0, 8.0, 8.7], "bonds_at_the_saddle": "O–H 1.16 Å, H–O 1.27 Å", "log10_prefactor": 13.8}, {"step": "H2O* → H2O(g)", "times": "4", "rev-vdW-DF2": [0.72, 0.72, 7.8, 9.0, 9.7], "r²SCAN+rVV10": [0.9, 0.9, 5.9, 7.4, 8.4], "optB88-vdW": [0.71, 0.71, 8.0, 9.1, 9.8], "RPBE": [0.29, 0.29, 12.4, 12.8, 13.0], "log10_prefactor": 15.3}]}, {"dose": "O2", "sum": "5 Ir(s) + CCH2CH2CCCH2CHC* + CCHCHC(C)O* + 69/4 O2(g) → 5 IrO* + 13 CO2(g) + 9/2 H2O(g)", "steps": [{"step": "CCH2CH2CCCH2CHC* → CCH2CH2C* + CCH2CHC*", "rev-vdW-DF2": [-0.3, 1.37, -1.0, 1.4, 3.2], "r²SCAN+rVV10": [-0.43, 1.38, -1.2, 1.3, 3.0], "optB88-vdW": [-0.28, 1.46, -2.0, 0.6, 2.4], "RPBE": [0.0, 1.69, -4.4, -1.4, 0.7], "bonds_at_the_saddle": "C–C 1.83 Å", "log10_prefactor": 13.4}, {"step": "CCHCHC(C)O* → CCHCHCO* + C*", "rev-vdW-DF2": [-0.11, 1.57, -2.6, 0.3, 2.4], "r²SCAN+rVV10": [-0.11, 1.76, -4.6, -1.3, 1.0], "optB88-vdW": [-0.29, 1.38, -0.6, 2.0, 3.8], "RPBE": [-0.63, 0.95, 4.0, 5.8, 7.0], "bonds_at_the_saddle": "C–C 1.90 Å", "log10_prefactor": 14.1}, {"step": "CCHCHCO* → CHCHC* + CO*", "rev-vdW-DF2": [-1.26, 0.28, 10.9, 11.4, 11.7], "r²SCAN+rVV10": [-1.48, 0.17, 12.1, 12.3, 12.5], "optB88-vdW": [-1.18, 0.41, 9.5, 10.2, 10.7], "RPBE": [-1.23, 0.43, 9.3, 10.0, 10.6], "bonds_at_the_saddle": "C–C 1.68 Å", "log10_prefactor": 13.8}, {"step": "CCH2CH2C* → CCH2CHC* + H*", "rev-vdW-DF2": [-0.06, 0.94, 4.4, 6.0, 7.0], "r²SCAN+rVV10": [-0.15, 0.89, 4.9, 6.4, 7.4], "optB88-vdW": [0.01, 1.06, 3.1, 4.9, 6.1], "RPBE": [-0.04, 1.08, 2.9, 4.7, 6.0], "bonds_at_the_saddle": "C–H 1.42 Å", "log10_prefactor": 14.2}, {"step": "CCH2CHC* → CCHCHC* + H*", "times": "2", "rev-vdW-DF2": [-0.28, 0.95, 4.3, 5.8, 6.9], "r²SCAN+rVV10": [-0.36, 0.94, 4.4, 5.9, 7.0], "optB88-vdW": [-0.15, 1.11, 2.6, 4.4, 5.7], "RPBE": [-0.19, 1.2, 1.7, 3.6, 5.0], "bonds_at_the_saddle": "C–H 1.52 Å", "log10_prefactor": 14.2}, {"step": "CHCHC* → CHC* + CH*", "rev-vdW-DF2": [-0.16, 1.4, -1.1, 1.4, 3.2], "r²SCAN+rVV10": [-0.22, 1.37, -0.8, 1.6, 3.4], "optB88-vdW": [-0.1, 1.43, -1.5, 1.1, 2.9], "RPBE": [-0.15, 1.45, -1.6, 1.0, 2.8], "bonds_at_the_saddle": "C–C 2.07 Å", "log10_prefactor": 13.7}, {"step": "O2(g) → O2*", "times": "69/4", "rev-vdW-DF2": [-2.56, 0.0, 5.2, 5.1, 5.1], "r²SCAN+rVV10": [-2.52, 0.0, 5.2, 5.1, 5.1], "optB88-vdW": [-2.58, 0.0, 5.2, 5.1, 5.1], "RPBE": [-1.97, 0.0, 5.2, 5.1, 5.1]}, {"step": "O2* → 2 O*", "times": "69/4", "rev-vdW-DF2": [-2.69, 0.01, 13.0, 13.0, 13.0], "r²SCAN+rVV10": [-2.9, 0.04, 12.7, 12.8, 12.8], "optB88-vdW": [-2.71, 0.0, 13.0, 13.1, 13.1], "RPBE": [-2.59, 0.0, 13.0, 13.1, 13.1], "bonds_at_the_saddle": "O–O 1.54 Å", "log10_prefactor": 13.1}, {"step": "CCHCHC* + O* → CCHCH(C)O*", "times": "2", "rev-vdW-DF2": [1.03, 1.47, -2.9, -0.2, 1.7], "r²SCAN+rVV10": [1.0, 1.54, -3.6, -0.8, 1.2], "optB88-vdW": [1.09, 1.49, -3.1, -0.3, 1.6], "RPBE": [1.36, 1.79, -6.3, -3.0, -0.6], "bonds_at_the_saddle": "C–O 1.99 Å", "log10_prefactor": 12.8}, {"step": "CCHCH(C)O* → CCHO* + CHC*", "times": "2", "rev-vdW-DF2": [-0.99, 0.63, 7.7, 8.8, 9.6], "r²SCAN+rVV10": [-1.05, 0.74, 6.6, 7.9, 8.8], "optB88-vdW": [-0.97, 0.64, 7.6, 8.7, 9.5], "RPBE": [-1.13, 0.59, 8.1, 9.1, 9.9], "bonds_at_the_saddle": "C–C 2.00 Å", "log10_prefactor": 14.3}, {"step": "CCHO* → CCO* + H*", "times": "2", "rev-vdW-DF2": [-0.2, 0.73, 7.5, 8.7, 9.5], "r²SCAN+rVV10": [-0.25, 0.78, 7.0, 8.2, 9.1], "optB88-vdW": [-0.16, 0.76, 7.2, 8.4, 9.3], "RPBE": [-0.36, 0.59, 9.1, 9.9, 10.6], "bonds_at_the_saddle": "C–H 1.58 Å", "log10_prefactor": 15.1}, {"step": "CHC* → C2* + H*", "times": "3", "rev-vdW-DF2": [0.2, 1.07, 3.0, 4.9, 6.1], "r²SCAN+rVV10": [0.09, 1.04, 3.3, 5.1, 6.3], "optB88-vdW": [0.26, 1.13, 2.4, 4.3, 5.7], "RPBE": [0.26, 1.14, 2.4, 4.3, 5.6], "bonds_at_the_saddle": "C–H 1.53 Å", "log10_prefactor": 14.3}, {"step": "CCO* → CO* + C*", "times": "5", "rev-vdW-DF2": [-1.06, 0.35, 9.6, 10.2, 10.7], "r²SCAN+rVV10": [-1.23, 0.32, 9.9, 10.5, 10.9], "optB88-vdW": [-1.14, 0.31, 10.0, 10.6, 11.0], "RPBE": [-1.28, 0.14, 11.8, 12.0, 12.2], "bonds_at_the_saddle": "C–C 1.76 Å", "log10_prefactor": 13.3}, {"step": "C2* + O* → CCO*", "times": "3", "rev-vdW-DF2": [0.37, 2.06, -8.7, -4.8, -2.2], "r²SCAN+rVV10": [0.51, 2.23, -10.6, -6.4, -3.5], "optB88-vdW": [0.33, 2.04, -8.5, -4.7, -2.0], "RPBE": [0.2, 2.02, -8.3, -4.5, -1.9], "bonds_at_the_saddle": "C–O 2.04 Å", "log10_prefactor": 13.2}, {"step": "CH* + O* → HCO*", "rev-vdW-DF2": [0.4, 1.43, -2.5, 0.2, 2.0], "r²SCAN+rVV10": [0.48, 1.43, -2.5, 0.1, 2.0], "optB88-vdW": [0.35, 1.46, -2.9, -0.2, 1.8], "RPBE": [0.29, 1.66, -5.0, -1.9, 0.3], "bonds_at_the_saddle": "C–O 1.83 Å", "log10_prefactor": 12.7}, {"step": "HCO* → CO* + H*", "rev-vdW-DF2": [-1.12, 0.52, 8.8, 9.7, 10.4], "r²SCAN+rVV10": [-1.26, 0.57, 8.3, 9.3, 10.0], "optB88-vdW": [-1.09, 0.52, 8.8, 9.7, 10.4], "RPBE": [-1.25, 0.43, 9.7, 10.5, 11.0], "bonds_at_the_saddle": "C–H 1.15 Å", "log10_prefactor": 14.3}, {"step": "C* + O* → CO*", "times": "6", "rev-vdW-DF2": [-0.77, 1.3, -0.9, 1.5, 3.2], "r²SCAN+rVV10": [-0.7, 1.4, -1.9, 0.7, 2.5], "optB88-vdW": [-0.83, 1.34, -1.3, 1.1, 2.9], "RPBE": [-1.08, 1.45, -2.5, 0.2, 2.1], "bonds_at_the_saddle": "C–O 1.97 Å", "log10_prefactor": 13.0}, {"step": "CO* + O* → CO2*", "times": "13", "rev-vdW-DF2": [1.27, 1.66, -5.4, -2.3, -0.1], "r²SCAN+rVV10": [1.4, 1.81, -7.0, -3.6, -1.3], "optB88-vdW": [1.28, 1.67, -5.5, -2.4, -0.2], "RPBE": [1.3, 1.84, -7.3, -3.9, -1.5], "bonds_at_the_saddle": "C–O 1.68 Å", "log10_prefactor": 12.3}, {"step": "CO2* → CO2(g)", "times": "13", "rev-vdW-DF2": [0.62, 0.62, 9.2, 10.3, 11.0], "r²SCAN+rVV10": [0.79, 0.79, 7.4, 8.8, 9.7], "optB88-vdW": [0.61, 0.61, 9.3, 10.3, 11.1], "RPBE": [0.07, 0.07, 13.0, 13.1, 13.1], "log10_prefactor": 15.7}, {"step": "H* + O* → OH*", "times": "9", "values": "as above"}, {"step": "2 OH* → H2O* + O*", "times": "9/2", "values": "as above"}, {"step": "H2O* → H2O(g)", "times": "9/2", "values": "as above"}, {"step": "Ir(s) + O* → IrO*, as at a kink, with no saddle by assumption", "times": "5", "reaction_energy_eV": {"rev-vdW-DF2": 0.42, "r²SCAN+rVV10": 0.43, "optB88-vdW": 0.41, "RPBE": 0.21}}]}]}, "competing_reactions": {"fastest_steps_of_each_reactant_and_ligand": {"Ir(cod)(Cp)*": [{"step": "Ir(cod)(Cp)* → Ir(cod)* + (Cp)*", "note": "Its lowest proposed path had no saddle. Any further barrier is the height of a pose on that path over the lowest one.", "rev-vdW-DF2": [-1.65, 0.13, 12.9, 13.1, 13.1], "r²SCAN+rVV10": [-1.72, 0.16, 12.6, 12.9, 13.1], "optB88-vdW": [-1.71, 0.12, 13.0, 13.1, 13.1], "RPBE": [-2.41, 0.0, 13.0, 13.1, 13.1], "log10_prefactor": 14.2}, {"step": "Ir(cod)(Cp)* → Ir(cyclo[CCH2CH2CHCHCH2CH2CH])(Cp)* + H*", "values": "as above"}, {"step": "Ir(cod)(Cp)* → Ir(Cp)* + cod*", "note": "Its top is the highest of several saddles.", "rev-vdW-DF2": [-1.47, 0.48, 8.7, 9.4, 9.9], "r²SCAN+rVV10": [-1.56, 0.44, 9.1, 9.8, 10.2], "optB88-vdW": [-1.54, 0.54, 8.1, 8.9, 9.5], "RPBE": [-2.21, 0.25, 11.2, 11.5, 11.7], "bonds_at_the_saddle": "Ir–C 3.26 Å", "log10_prefactor": 13.6}, {"step": "Ir(cod)(Cp)* → Ir(cod)Cp(g)", "rev-vdW-DF2": [4.24, 4.24, -25.4, -17.4, -11.9], "r²SCAN+rVV10": [4.94, 4.94, -32.8, -23.6, -17.1], "optB88-vdW": [4.05, 4.05, -23.3, -15.7, -10.5], "RPBE": [0.86, 0.86, 10.7, 12.3, 13.1], "log10_prefactor": 19.9}], "O2*": [{"step": "O2* → 2 O*", "values": "as above"}, {"step": "O2* → O2(g)", "rev-vdW-DF2": [2.56, 2.56, -10.3, -5.6, -2.4], "r²SCAN+rVV10": [2.52, 2.52, -9.8, -5.3, -2.1], "optB88-vdW": [2.58, 2.58, -10.4, -5.7, -2.5], "RPBE": [1.97, 1.97, -4.0, -0.4, 2.0], "log10_prefactor": 16.9}], "cod*": [{"step": "cod* → cyclo[CCH2CH2CHCHCH2CH2CH]* + H*", "rev-vdW-DF2": [-0.42, 0.41, 9.7, 10.2, 10.5], "r²SCAN+rVV10": [-0.59, 0.38, 10.0, 10.5, 10.8], "optB88-vdW": [-0.26, 0.58, 7.8, 8.7, 9.2], "RPBE": [-0.3, 0.65, 7.2, 8.1, 8.8], "bonds_at_the_saddle": "C–H 1.49 Å", "log10_prefactor": 13.8}, {"step": "cod* + O* → cyclo[CCH2CH2CHCHCH2CH2CH]* + OH*", "rev-vdW-DF2": [-0.13, 1.58, -2.3, 0.4, 2.3], "r²SCAN+rVV10": [-0.27, 1.7, -3.6, -0.7, 1.4], "optB88-vdW": [0.0, 1.62, -2.7, 0.1, 2.1], "RPBE": [-0.03, 1.55, -2.0, 0.7, 2.6], "bonds_at_the_saddle": "C–H 1.41 Å, H–O 1.17 Å", "log10_prefactor": 14.3}, {"step": "cod* → cod(g)", "rev-vdW-DF2": [3.26, 3.26, -15.5, -9.5, -5.4], "r²SCAN+rVV10": [3.78, 3.78, -21.0, -14.1, -9.3], "optB88-vdW": [3.17, 3.17, -14.5, -8.7, -4.7], "RPBE": [1.5, 1.5, 3.3, 5.9, 7.8], "log10_prefactor": 19.1}], "(Cp)*": [{"step": "(Cp)* → cyclo[CCHCHCHCH]* + H*", "values": "as above"}, {"step": "(Cp)* + O* → cyclo[CCHCHCHCH]* + OH*", "rev-vdW-DF2": [0.4, 1.74, -3.6, -0.6, 1.5], "r²SCAN+rVV10": [0.22, 1.81, -4.3, -1.2, 1.0], "optB88-vdW": [0.52, 1.84, -4.6, -1.5, 0.8], "RPBE": [0.79, 2.19, -8.3, -4.6, -1.9], "bonds_at_the_saddle": "C–H 1.46 Å, H–O 1.30 Å", "log10_prefactor": 14.7}]}, "the_precursor_alone": {"about": "One dose and purge of the precursor on the clean face at 400 °C, in rev-vdW-DF2's simulation.", "gases_given_off_less_taken_up_per_nm2": {"H2(g)": 7.4, "Ir(cod)Cp(g)": -1.6, "CpH(g)": 0.18}, "left_on_each_nm2": {"CHCHC*": 2.4, "CHCCCHCHC*": 1.7, "CCHCHCC*": 0.24, "CCHCHC*": 0.16}, "one_of_its_routes": "Ir(cod)Cp(g) → Ir(s) + 4/3 CHCCCHCHC* + 5/3 CHCHC* + 29/6 H2(g)", "steps": [{"step": "Ir(cod)Cp(g) → Ir(cod)(Cp)*", "values": "as above"}, {"step": "Ir(cod)(Cp)* → Ir(cod)* + (Cp)*", "values": "as above"}, {"step": "Ir(cod)* → Ir(cyclo[CCH2CH2CHCHCH2CH2CH])* + H*", "rev-vdW-DF2": [-0.63, 0.16, 12.1, 12.2, 12.2], "r²SCAN+rVV10": [-0.75, 0.1, 12.8, 12.7, 12.7], "optB88-vdW": [-0.53, 0.28, 10.8, 11.1, 11.3], "RPBE": [-0.56, 0.25, 11.1, 11.4, 11.5], "bonds_at_the_saddle": "C–H 1.43 Å", "log10_prefactor": 13.6}, {"step": "Ir(cyclo[CCH2CH2CHCHCH2CH2CH])* → Ir* + cyclo[CCH2CH2CHCHCH2CH2CH]*", "rev-vdW-DF2": [0.36, 1.82, -4.9, -1.6, 0.7], "r²SCAN+rVV10": [0.26, 1.94, -6.2, -2.6, -0.2], "optB88-vdW": [0.42, 1.72, -3.8, -0.7, 1.5], "RPBE": [0.52, 1.71, -3.7, -0.6, 1.6], "bonds_at_the_saddle": "Ir–C 2.33 Å", "log10_prefactor": 14.5}, {"step": "cyclo[CCH2CH2CHCHCH2CH2CH]* → cyclo[CCH2CH2CCHCH2CH2CH]* + H*", "values": "as above"}, {"step": "cyclo[CCH2CH2CCHCH2CH2CH]* → cyclo[CCCH2CH2CCHCH2CH2]* + H*", "values": "as above"}, {"step": "cyclo[CCCH2CH2CCHCH2CH2]* → cyclo[CCCH2CH2CHCCH2CH]* + H*", "values": "as above"}, {"step": "cyclo[CCCH2CH2CHCCH2CH]* → CCH2CH2CHCCH2CHC*", "values": "as above"}, {"step": "CCH2CH2CHCCH2CHC* → CCH2CH2CCCH2CHC* + H*", "values": "as above"}, {"step": "CCH2CH2CCCH2CHC* → CCH2CH2C* + CCH2CHC*", "values": "as above"}, {"step": "(Cp)* → cyclo[CCHCHCHCH]* + H*", "values": "as above"}, {"step": "cyclo[CCHCHCHCH]* → CHCHCHCHC*", "values": "as above"}, {"step": "CHCHCHCHC* → CCHCHCHC* + H*", "values": "as above"}, {"step": "CCHCHCHC* → CCHCHCC* + H*", "values": "as above"}, {"step": "CCHCHCC* → CCHCHC* + C*", "rev-vdW-DF2": [-0.04, 1.28, 0.4, 2.7, 4.4], "r²SCAN+rVV10": [-0.12, 1.35, -0.3, 2.1, 3.8], "optB88-vdW": [-0.05, 1.14, 1.9, 4.0, 5.4], "RPBE": [-0.05, 1.12, 2.1, 4.1, 5.5], "bonds_at_the_saddle": "C–C 2.39 Å", "log10_prefactor": 14.0}, {"step": "CCH2CH2C* → CCH2CHC* + H*", "values": "as above"}, {"step": "CCH2CHC* → CCHCHC* + H*", "times": "2", "values": "as above"}, {"step": "CCHCHC* → CHCHC* + C*", "times": "5/3", "rev-vdW-DF2": [-0.35, 1.17, 1.0, 3.1, 4.6], "r²SCAN+rVV10": [-0.51, 1.11, 1.6, 3.6, 5.0], "optB88-vdW": [-0.35, 1.21, 0.6, 2.8, 4.3], "RPBE": [-0.3, 1.25, 0.2, 2.4, 4.0], "bonds_at_the_saddle": "C–C 1.73 Å", "log10_prefactor": 13.4}, {"step": "C* + H* → CH*", "times": "4/3", "rev-vdW-DF2": [-0.05, 0.89, 3.9, 5.6, 6.7], "r²SCAN+rVV10": [0.08, 0.97, 3.1, 4.9, 6.1], "optB88-vdW": [-0.09, 0.9, 3.8, 5.5, 6.7], "RPBE": [-0.12, 0.87, 4.1, 5.7, 6.9], "bonds_at_the_saddle": "C–H 1.51 Å", "log10_prefactor": 13.4}, {"step": "CH* + C* → CHC*", "times": "4/3", "rev-vdW-DF2": [-0.23, 1.12, 1.4, 3.5, 4.9], "r²SCAN+rVV10": [-0.16, 1.18, 0.8, 3.0, 4.5], "optB88-vdW": [-0.19, 1.12, 1.4, 3.4, 4.9], "RPBE": [-0.15, 1.17, 0.9, 3.0, 4.5], "bonds_at_the_saddle": "C–C 2.28 Å", "log10_prefactor": 13.3}, {"step": "CCHCHC* + CHC* → CHCCCHCHC*", "times": "4/3", "rev-vdW-DF2": [0.47, 1.54, -3.1, -0.3, 1.8], "r²SCAN+rVV10": [0.6, 1.69, -4.8, -1.6, 0.6], "optB88-vdW": [0.3, 1.46, -2.3, 0.4, 2.4], "RPBE": [0.37, 1.6, -3.8, -0.8, 1.3], "bonds_at_the_saddle": "C–C 1.76 Å", "log10_prefactor": 13.3}, {"step": "2 H* → H2*, with no saddle by assumption", "times": "29/6", "note": "Many starts of H2* fell apart as they relaxed on the learned potential PET-MAD, so the simulation lets it split and rejoin with no saddle, beside any path that has one. DFT didn't test that.", "reaction_energy_eV": {"rev-vdW-DF2": 1.48, "r²SCAN+rVV10": 1.76, "optB88-vdW": 1.35, "RPBE": 1.31}}, {"step": "H2* → H2(g)", "times": "29/6", "rev-vdW-DF2": [0.06, 0.06, 11.6, 11.6, 11.5], "r²SCAN+rVV10": [0.07, 0.07, 11.5, 11.5, 11.4], "optB88-vdW": [0.07, 0.07, 11.4, 11.4, 11.4], "RPBE": [-0.02, 0.0, 12.4, 12.2, 12.1], "log10_prefactor": 12.1}, {"step": "Ir* → Ir(s)", "values": "as above"}]}, "by_thermodynamics": {"about": "Each reactant's most favourable overall reaction by itself or with the film, whatever its rate, among the calculated solids and this network's gases, by rev-vdW-DF2's free energy at 300 °C.", "Ir(cod)Cp": {"reaction": "Ir(cod)Cp(g) → Ir(s) + 35/4 C(s) + 17/4 CH4(g)", "electronic energy, and free energy at 200, 300 and 400 °C with each gas at 1 bar, in eV": {"rev-vdW-DF2": [-5.72, -8.02, -8.45, -8.87], "r²SCAN+rVV10": [-5.9, -8.21, -8.64, -9.05], "optB88-vdW": [-5.9, -8.2, -8.63, -9.05], "RPBE": [-4.98, -7.28, -7.71, -8.12]}, "agreement": "The functionals agree on the sign at 300 °C, where they differ by up to 0.93 eV, or 11% of its mean size."}, "O2": {"reaction": "Ir(s) + O2(g) → IrO2(s)", "electronic energy, and free energy at 200, 300 and 400 °C with each gas at 1 bar, in eV": {"rev-vdW-DF2": [-2.81, -1.81, -1.61, -1.41], "r²SCAN+rVV10": [-2.98, -1.98, -1.78, -1.58], "optB88-vdW": [-3.06, -2.06, -1.87, -1.67], "RPBE": [-1.8, -0.8, -0.61, -0.41]}, "agreement": "The functionals agree on the sign at 300 °C, where they differ by up to 1.26 eV, or 86% of its mean size."}}, "decomposition_in_the_gas": {"method": "Single points in Gaussian bases in our DFT code, on PBE0-D3(BJ) structures, for the single steps that a search with the learned potential OrbMol-v2 found likeliest. Saddles have transition-state theory's rates, and bonds that break without one a ceiling, from rejoining at every collision. The rates are for 10 Pa of the vapour in 100 Pa of N2, and are forward ones alone, so less is lost where the products rejoin. Surfaces, chains and routes of several steps aren't counted, and can be far faster. Against 5 measured rates of silanes' and aluminium alkyls' eliminations at high pressure, the rates were off by a mean factor of 18.1 in ωB97M-V, 19.8 in PBE0-D3(BJ) and 86.0 in r²SCAN-D4. As free-energy barriers, in ωB97M-V, 8 differences between them of over 0.2 eV (0.68 on average) were 29% off, and 100% had the right sign. So ωB97M-V missed our pass mark (tenfold, with differences under 50% off and 85% right in sign). No transition metal's rate was checked, nor the slowing at low pressure. These rates aren't in the simulation.", "Ir(cod)Cp": {"fastest_at_400_°C": "Ir(cod)Cp → Ir(cyclo[CH2CH2CHCHCH2CHCHCH])Cp + H", "doubts": ["A cyclic diene can pass its hydrogens to the metal and on to another ligand, or lose them as H2, in several steps, which the total lacks."], "log10 of a ceiling on the calculated channels' forward rate per second at 200, 300 and 400 °C": {"ωB97M-V": [-25.0, -17.6, -12.3], "PBE0-D3(BJ)": [-23.2, -16.1, -11.0], "r²SCAN-D4": [-22.3, -15.3, -10.4], "ωB97M(2)": [-25.1, -17.7, -12.4]}}, "O2": {"fastest_at_400_°C": "O2 → 2 O", "log10 of a ceiling on the calculated channels' forward rate per second at 200, 300 and 400 °C": {"ωB97M-V": [-48.3, -38.7, -32.0], "PBE0-D3(BJ)": [-49.1, -39.4, -32.5], "r²SCAN-D4": [-51.4, -41.2, -34.1], "ωB97M(2)": [-47.9, -38.4, -31.7], "CCSD(T)": [-45.8, -36.6, -30.2]}}}}, "simulated_growth": {"about": "Simulated every 25 °C. Growth is the metal's atoms a nm² in the last cycle, and counts from 0.15. It's unlimited, as in chemical vapour deposition, if it's over 30 or if a dose of the precursor by itself still deposits over a quarter as much after 200 to 1,900 s of it, on the shared steps, which lack any traps or routes that this cycle's add. That deposit may then still be changing, by tenfold or more. What one reactant deposits otherwise is named at about that share, and etching is a net loss of the metal. Such rates assume an endless supply of gas. Self-limited growth needn't be saturated, since the cycle may clear the residues that stop a reactant by itself. A window is where growth is self-limited, the metal's share of the deposit is within 9 at.% of the film's, the precursor doesn't go on depositing with its residues, and no foreign solid is named. One is named only if it's favoured at the end of every dose (in unlimited growth, of the precursor's), among the elements and the incomplete set of compounds, nearly all binary, that were calculated. The face also has to hold over one atom a nm² of each of its foreign elements, even if only in whole ligands, so a solid may be favoured within a window too. Of several, the one that gains most for each of its atoms is named, though another may be more stable. Where the cycles swing, and no solid passes that test in all of them, one that passes it in over half of them is named. Wherever growth passed those tests as self-limited, up to five cycles were also run with the precursor's dose 100 times as long, and likewise with that of any co-reactant with Al or Zn. The precursor's part of a deposit is its metal, and that co-reactant's is all the rest. Unless that part was then under 4.5 atoms a nm², or under 7.5 times the usual growth, whole runs followed with the dose 10 and 100 times as long, and one that swings gives its mean. A rise from one length to the next is steep if each usual dose's length adds over 0.15 atoms a nm², and over a quarter of the usual growth. Growth doesn't count as self-limited where that part passes 45 atoms a nm² (80 for the precursor on a metal, with a co-reactant of Si or B, or with one of Al or Zn where the precursor alone deposits under 0.15) with or after a steep rise, even if it then levels off. Where the hundredfold dose gave under 45, but over 13.5 and over 22.5 times the usual growth, a dose 1,000 times as long was run too, which counts only if its own rise is steep. All those runs start from the clean face, which a longer dose can poison sooner, so a rise can be missed. The amounts are given up to 400 °C, and not for the further runs. All four functionals put every checked deposition from a halide, a carbonyl or RuO4 too far uphill, by about half of its enthalpy's mean size, so a lack of growth, or etching, may be false even where they agree.", "doubt": "In the model all sites are alike, and each fragment and top has the best place that was found, so on this face every site can act as the step's edge, and the terraces have no paths of their own. As the precursor lands, a ligand already lets go of much of its hold on the metal, so its binding includes that, and its first barriers aren't those of the whole molecule. Whether a search finds such a form is partly chance, and can make similar precursors' binding differ by over 2 eV. The precursor's carbon has no sink in the model's main runs, so any that stays shuts the face, and limits the growth by assumption. A lack of deposition by the precursor alone, or a window's upper end, is therefore no sign that it's stable. In the other limit, if its carbon can also become graphite with no barrier, which may be too easy, the precursor alone first goes on depositing at 400 °C in rev-vdW-DF2. Only bare C atoms and chains become graphite, so any other fragments can jam the face, and delay that by over 100 K. IrO2 or IrO3 leaves as fast as its vapour pressure in the model allows at 325 to 650 °C in rev-vdW-DF2; 500 to 650 °C in r²SCAN+rVV10; 325 to 650 °C in optB88-vdW. That rate is an upper bound, and the pressure can be several powers of ten off, so any etching, onset or end of growth there is unsure. At 250 to 275 °C in rev-vdW-DF2; 150 °C in r²SCAN+rVV10 the cycles don't settle, but swing, and their mean is given. Such swings need the model's uniform layer, and may not be real. Up to 400 °C the film is etched as IrO3 in only some functionals (400 °C in rev-vdW-DF2; 100 to 400 °C in RPBE), so that may be their error. At 100 °C that gas's vapour pressure is about 1e-16 Pa in rev-vdW-DF2, 1e-25 Pa in r²SCAN+rVV10, 1e-17 Pa in optB88-vdW and 1e3 Pa in RPBE. In rev-vdW-DF2 at 125 to 275 and 325 to 475 °C the cycles leave over 1.5 units of adsorbed oxide on each nm². It's crowded by its footprint, a rough rule on which the growth can depend strongly. Whether rev-vdW-DF2 has a window rests on which adsorbates are assumed to crowd each other.", "rev-vdW-DF2": {"outcomes": {"50 to 125 °C": "no growth of Ir, with solid C favoured", "150 to 225 °C": "no growth of Ir, with solid IrO2 favoured", "250 to 350 °C": "self-limited growth", "375 °C": "no growth of Ir", "400 to 650 °C": "etching"}, "°C": [100, 150, 200, 250, 300, 350, 400], "Ir in a cycle": [-0.0074, 0.0053, 0, 2.5, 2.2, 1.2, -5.1], "Ir from the precursor alone, with no sink for its carbon": [0, 0, 0, 0, 0, 0, 0], "Ir from the precursor alone, if its residues can form solids, and its carbon graphite, with no barrier": [0, 0, 0, 0, 0, 0, 1.9], "earlier_cycles_that_did_grow_where_the_last_doesn't,_if_ten_or_more": {"175 °C": 12}, "where_the_layer_swings_from_cycle_to_cycle_so_that_the_last_ones'_mean_is_given": "250 to 275 °C", "C left in broken ligands by its first dose": [26, 26, 26, 25, 22, 20, 20], "at_225_°C_where_the_cycles_give_no_growth": {"left_on_each_nm2": {"O*": 3.3, "IrO3*": 3.2, "CCHCHC(C)O*": 2.3, "Ir(cyclo[CCH2CH2CHCHCH2CH2CH])*": 0.86}, "most_limiting_step": "None was confirmed. Making Ir(cyclo[CCH2CH2CHCHCH2CH2CH])* → Ir* + cyclo[CCH2CH2CHCHCH2CH2CH]* ten times faster both ways raises the growth a few cycles later from 0.0047 to 0.038, the most of 42 tried that pile up no residue, but that gain fades. Over the last 20 of 200 more cycles the mean growth is 0.0027 with that haste, and 0.003 without. No other step was followed so long."}}, "r²SCAN+rVV10": {"outcomes": {"50 to 150 °C": "no growth of Ir, with solid C favoured", "175 to 300 °C": "no growth of Ir, with solid IrO2 favoured", "325 to 550 °C": "self-limited growth", "575 to 650 °C": "etching"}, "°C": [100, 150, 200, 250, 300, 350, 400], "Ir in a cycle": [0, 0.029, 0, 0, 0, 1.6, 1.6], "Ir from the precursor alone, with no sink for its carbon": [0, 0, 0, 0, 0, 0, 0], "Ir from the precursor alone, if its residues can form solids, and its carbon graphite, with no barrier": [0, 0, 0, 0, 0, 0, 1.9], "still_changing_in_the_last_cycle": "50, 125 and 175 °C", "earlier_cycles_that_did_grow_where_the_last_doesn't,_if_ten_or_more": {"200 °C": 13}, "where_the_layer_swings_from_cycle_to_cycle_so_that_the_last_ones'_mean_is_given": "150 °C", "C left in broken ligands by its first dose": [17, 25, 24, 23, 23, 21, 20], "at_300_°C_where_the_cycles_give_no_growth": {"left_on_each_nm2": {"O*": 3.8, "CCHCHC(C)O*": 3.5, "IrO3*": 2.9, "IrO2*": 0.12}, "most_limiting_step": "None was confirmed. Making Ir(cyclo[CCH2CH2CHCHCH2CH2CH])* → Ir* + cyclo[CCH2CH2CHCHCH2CH2CH]* ten times faster both ways raises the growth a few cycles later from 0.00067 to 0.0011, the most of 38 tried that pile up no residue, but that gain fades. Over the last 20 of 200 more cycles the mean growth is 7e-05 with that haste, and 8e-05 without. No other step was followed so long."}}, "optB88-vdW": {"outcomes": {"50 to 75 °C": "no growth of Ir, with solid C favoured", "100 to 200 °C": "no growth of Ir, with solid IrO2 favoured", "225 to 375 °C": "self-limited growth", "400 °C": "no growth of Ir", "425 to 650 °C": "etching"}, "°C": [100, 150, 200, 250, 300, 350, 400], "Ir in a cycle": [-0.013, 0, 0, 3.2, 2.5, 1.9, -0.07], "Ir from the precursor alone, with no sink for its carbon": [0, 0, 0, 0, 0, 0, 0], "Ir from the precursor alone, if its residues can form solids, and its carbon graphite, with no barrier": [0, 0, 0, 0, 0, 0, 2.2], "still_changing_in_the_last_cycle": "175 to 200 °C", "earlier_cycles_that_did_grow_where_the_last_doesn't,_if_ten_or_more": {"200 °C": 90}, "C left in broken ligands by its first dose": [26, 26, 26, 26, 24, 20, 20], "at_200_°C_where_the_cycles_give_no_growth": {"left_on_each_nm2": {"O*": 5.3, "CHCHC*": 3.3, "IrO3*": 2.7, "CCHCHC(C)O*": 0.95}, "most_limiting_step": "None was confirmed. Making Ir(cyclo[CCH2CH2CHCHCH2CH2CH])* → Ir* + cyclo[CCH2CH2CHCHCH2CH2CH]* ten times faster both ways raises the growth a few cycles later from 0.0016 to 0.019, the most of 40 tried that pile up no residue, but that gain fades. Over the last 20 of 200 more cycles the mean growth is 0.00068 with that haste, and 0.0018 without. No other step was followed so long."}}, "RPBE": {"outcomes": {"50 to 75 °C": "no growth of Ir, with solid C favoured", "100 to 225 °C": "etching, with solid C favoured", "250 to 650 °C": "etching"}, "°C": [100, 150, 200, 250, 300, 350, 400], "Ir in a cycle": [-0.43, -1.9, -7.9, -440, -4600, -12000, -23000], "Ir from the precursor alone, with no sink for its carbon": [0, 0, 0, 0.0076, 0, 0, 0], "Ir from the precursor alone, if its residues can form solids, and its carbon graphite, with no barrier": [0, 0, 0, 0.0099, 1.4, 7.8, 41], "still_changing_in_the_last_cycle": "75 °C", "C left in broken ligands by its first dose": [8.6, 9.6, 11, 12, 12, 10, 8.2], "at_75_°C_where_the_cycles_give_no_growth": {"left_on_each_nm2": {"O2*": 8.8, "H*": 3.3, "Ir(cyclo[CCH2CH2CHCHCH2CH2CH])*": 1.2, "CCH2CH2CHCCH2CHC*": 1.1}}}, "rev-vdW-DF2, if every adsorbate crowds every other": {"50 to 150 °C": "no growth of Ir, with solid C favoured", "175 °C": "no growth of Ir", "200 to 225 °C": "no growth of Ir, with solid C favoured", "250 to 300 °C": "no growth of Ir, with solid IrO2 favoured", "325 °C": "no growth of Ir, with solid C favoured", "350 to 450 °C": "etching, with solid C favoured", "475 to 650 °C": "etching"}}, "one_simulated_cycle": {"about": "Cycle 25 of rev-vdW-DF2's simulation at 300 °C, on each nm². Only the largest amounts are given.", "doses": [{"dose": "Ir(cod)Cp", "gases_given_off_less_taken_up": {"H2(g)": 3.8, "Ir(cod)Cp(g)": -2.2, "H2O(g)": 2.1, "CpH(g)": 1.3, "CO(g)": 0.51}, "left_after_its_purge": {"O*": 2.0, "CCH2CH2CCCH2CHC*": 1.2, "CCHCHC(C)O*": 1.0, "CHCHC*": 0.67, "Ir(cyclo[CCH2CH2CHCHCH2CH2CH])*": 0.47, "CCHCHC*": 0.21}}, {"dose": "O2", "gases_given_off_less_taken_up": {"O2(g)": -27, "CO2(g)": 21, "H2O(g)": 8.5, "H2(g)": 0.19, "CO(g)": 0.033, "IrO3(g)": 0.015}, "left_after_its_purge": {"IrO*": 4.9, "O*": 0.32, "IrO2*": 0.21}}]}, "simulated_window_up_to_400_°C": {"rev-vdW-DF2": "250 to 350 °C", "r²SCAN+rVV10": "325 to 400 °C", "optB88-vdW": "225 to 375 °C", "RPBE": "none", "agreement": "The functionals disagree on whether there is one.", "rev-vdW-DF2, if every adsorbate crowds every other": "none", "what the precursor's own deposition leaves of each window if its carbon can also become graphite with no barrier": {"rev-vdW-DF2": "250 to 350 °C", "r²SCAN+rVV10": "325 to 375 °C", "optB88-vdW": "225 to 375 °C"}, "caveat": "Within rev-vdW-DF2's window, a long dose of the precursor by itself favours solid C. It might go on decomposing on that solid, which the model can't show, so a real window may end far lower.", "solids_within_a_cycle": "At 300 °C rev-vdW-DF2 favours solid C after Ir(cod)Cp, by 1.29 eV an atom; and IrO2 after O2, by 0.42 eV an atom. The model keeps such atoms on top, for another dose to remove, so a real film may be less pure, or that solid."}}